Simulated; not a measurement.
{"formula": "BiInV2O8", "space_group": "P-3m1", "property": "Bader charges", "method": {"name": "r²SCAN, with Bader's analysis of the density", "program": "our DFT code", "known_error": "In our tests on over 100 crystals, our DFT code's and VASP's mean charges of an element differed by 0.01 e in the median, and by about 0.3 e at most, in perchlorates, where our DFT code's match a calculation with all the electrons."}, "notes": ["Sites are numbered by element in the order of the structure's list, and are given only where an element's atoms differ by 0.05 e or more.", "A Bader charge is not an oxidation state: in a salt it's usually smaller, and in an alloy it also counts how the atoms share the space.", "Our own script averages the atoms' charges, and gives any maximum of the density on a bond between two like atoms of a non-metal or metalloid to those atoms.", "The values leave out spin–orbit coupling.", "The remaining notes are on the crystal's structure and ground state.", "With spin–orbit coupling a gap in r²SCAN is usually too narrow, so it needn't be nearer the real one than the gap without."], "structure": {"cell": {"a": 5.658, "c": 6.529}, "sites": [["Bi", "1a", 0, 0, 0], ["In", "1b", 0, 0, 0.5], ["V", "2d", "1/3", "2/3", 0.2037], ["O", "2d", "1/3", "2/3", 0.9563], ["O", "6i", 0.1618, 0.8382, 0.278]], "relaxed_in": "r²SCAN", "starting_structure": "a calculated one from the Alexandria database"}, "values": {"mean_charges_e": {"Bi": 2.09, "In": 2.08, "V": 2.26, "O": -1.09}, "charges_of_unlike_sites_e": {"O1": -0.91, "O2": -1.15}, "mean_basin_volumes_Å3": {"Bi": 17.7, "In": 12.1, "V": 7.7, "O": 16.4}}, "ground_state": {"method": "r²SCAN", "program": "our DFT code", "energy_above_hull_meV_per_atom": 87, "magnetic_order": "none"}, "notes_on_the_results": {"notes": ["The basins leave out 3% of the cell, where the density is under 0.001 electrons per bohr³.", "The remaining notes are on the crystal's structure and ground state.", "Without spin–orbit coupling, a wide gap in r²SCAN of an oxide of Bi is typically within about 10% of the measured edge of absorption."]}, "run_times": {"this_property": ["Our DFT code, r²SCAN single point with Bader charges (12 atoms, 288 k-points): 14 s on 4 vCPUs (AMD EPYC)."]}}